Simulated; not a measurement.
{"property": "formation energy of a vacancy, by several methods", "host": "LiCl", "host_structure": "rock-salt", "defect": "neutral vacancy of Cl", "charge": 0, "unpaired_electrons": 1, "definition": "The energy to take one atom of Cl out of the crystal and into half a free Cl₂ molecule, which each method calculates in a box of 11 Å at Γ, with no empirical correction. The vacancy was relaxed from one slightly shaken start, and no other form or spin was sought. The neutral state needn't be the stable one.", "in_every_method": "The structures are r²SCAN's, in fixed supercells on the host's r²SCAN lattice, and the other methods' values are at those. A method shares the doubts of those that it builds on. There is no zero-point, thermal or spin–orbit term, and the two functionals have no added dispersion term. The number of unpaired electrons is held.", "check_against_measurements": "The measured energies are few and unsure, and were converted to these references. Those of O vacancies are in MgO, SrO, BaO, Cu₂O and ThO₂, where ThO₂'s is of an ionised vacancy, and the methods agree far better with each other than with MgO's, BaO's and ThO₂'s. Those of F centres are in CsCl, CsBr and CsI.", "methods": [{"method": "r²SCAN", "program": "dft", "how": "Plane-wave PAW DFT at 520 eV, in 216 sites. The structures were relaxed with Γ alone, and the value is from single points with one mean-value k-point.", "known_error": "It missed 5 measured O vacancies by 0.98 eV on average (at worst 1.89 too low), and 3 F centres by 0.27.", "formation_energy_eV": 5.03}, {"method": "HSE06", "program": "dft", "how": "r²SCAN's value, plus the change from r²SCAN to HSE06 in self-consistent single points, in 64 sites at 520 eV with one mean-value k-point.", "known_error": "It missed 5 measured O vacancies by 1.25 eV on average (at worst 2.31 too low), and 3 F centres by 0.53.", "formation_energy_eV": 4.73}, {"method": "RPA+ on r²SCAN's orbitals", "program": "dft", "how": "r²SCAN's value, plus the change from r²SCAN to exact exchange with random-phase correlation and a local short-range correction, evaluated once on r²SCAN's orbitals. That is for the whole cell of 64 sites at 500 eV, without the cores' correlation, at the one k-point (½, ½, 0).", "known_error": "It missed 5 measured O vacancies by 0.90 eV on average (at worst 1.82 too low), and 3 F centres by 0.13.", "formation_energy_eV": 5.18, "each_run_with_its_scf": ["4.5 minutes on 32 vCPUs, with 12 GiB", "6.2 minutes on 32 vCPUs, with 13 GiB", "0.3 minutes on 32 vCPUs, with 3 GiB"]}, {"method": "RPA+ on HSE06's orbitals", "program": "dft", "how": "HSE06's value, plus the change from HSE06 to exact exchange with random-phase correlation and a local short-range correction, evaluated once on HSE06's orbitals. That is for the whole cell of 64 sites at 500 eV, without the cores' correlation, at the one k-point (½, ½, 0).", "known_error": "It missed 5 measured O vacancies by 0.86 eV on average (at worst 1.76 too low), and 3 F centres by 0.12.", "formation_energy_eV": 5.18, "each_run_with_its_scf": ["5.5 minutes on 32 vCPUs, with 12 GiB", "7.0 minutes on 32 vCPUs, with 15 GiB", "0.4 minutes on 32 vCPUs, with 3 GiB"]}, {"method": "CCSD(T) embedded in RPA+", "program": "dft", "how": "The value in RPA+ on HSE06's orbitals, plus the change when coupled cluster with singles, doubles and perturbative triples replaces it for 20 electrons on and around 1 Cl and 6 Li in the perfect crystal, and for the same region with its defect, in the same cell and at the same k-point. It keeps about 8 to 11 virtual natural orbitals for each occupied one, with an MP2 correction for more. The rest of the crystal stays in RPA+. The molecule is wholly in CCSD(T).", "known_error": "It missed 5 measured O vacancies by 0.84 eV on average (at worst 1.71 too low), and 3 F centres by 0.05. More virtual orbitals raised MgO's by 0.03 eV, but a Schottky pair's in NaCl by 0.27. No larger region was tried, and it could move a value by tenths of an eV.", "formation_energy_eV": 5.26, "each_run_with_its_scf_and_rpa": ["8.9 minutes on 32 vCPUs, with 14 GiB", "13.6 minutes on 32 vCPUs, with 17 GiB", "0.4 minutes on 32 vCPUs, with 3 GiB", "2.0 minutes on 32 vCPUs, with 6 GiB"]}], "warnings_in_those_runs": {"correlation_precision": "With these settings, the correlated method runs partly below double precision."}, "structures": {"about": "r²SCAN's places in the smaller cell, in Å, of the atoms near the change, in the perfect crystal and then with each defect. A star marks CCSD(T)'s region.", "unit_cell_ang": [[5.112, 0.0, 0.0], [0.0, 5.112, 0.0], [0.0, 0.0, 5.112]], "supercell_ang": [[10.224, 0.0, 0.0], [0.0, 10.224, 0.0], [0.0, 0.0, 10.224]], "atoms": ["Cl* 0.00 0.00 0.00 → absent", "Li* -2.56 0.00 0.00 → -2.53 0.00 0.00", "Li* 0.00 0.00 2.56 → 0.00 0.00 2.53", "Li* 0.00 2.56 0.00 → 0.00 2.53 0.00", "Li* 0.00 0.00 -2.56 → 0.00 0.00 -2.53", "Li* 0.00 -2.56 0.00 → 0.00 -2.53 0.00", "Li* 2.56 0.00 0.00 → 2.53 0.00 0.00"]}, "run_times": ["r²SCAN relaxation of the crystal, in the DFT code (8 atoms): 13 s on 16 vCPUs (AMD EPYC).", "r²SCAN relaxation, in the DFT code, 3 runs (2 to 215 atoms): 9 to 44 s each on 16 vCPUs (AMD EPYC).", "r²SCAN single point, in the DFT code, 5 runs (2 to 216 atoms): 7 to 59 s each on 16 vCPUs (AMD EPYC).", "HSE06 single point, in the DFT code, 3 runs (2 to 64 atoms): 8 to 45 s each on 16 vCPUs (AMD EPYC).", "RPA+ single point on r²SCAN's orbitals, in the DFT code, 2 runs (63 to 64 atoms): 275 to 377 s each on 32 vCPUs (AMD EPYC).", "RPA+ single point, in the DFT code, 2 runs (2 atoms): 18 to 24 s each on 32 vCPUs (Intel Xeon).", "RPA+ single point on HSE06's orbitals, in the DFT code, 2 runs (63 to 64 atoms): 330 to 421 s each on 32 vCPUs (AMD EPYC).", "CCSD(T) within RPA+ single point on HSE06's orbitals, in the DFT code, 2 runs (63 to 64 atoms): 537 to 818 s each on 32 vCPUs (AMD EPYC).", "CCSD(T) within RPA+ single point, in the DFT code (2 atoms): 122 s on 32 vCPUs (Intel Xeon)."]}